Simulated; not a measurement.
{"formula": "Ba2LaCu2CoO7", "space_group": "Pmmm", "property": "magnetic ground state among collinear orders", "method": {"name": "r²SCAN+U (U = 3 eV on Cu and 2.3 eV on Co)", "program": "dft", "known_error": "On oxides and halides with a U in our tests, it told rightly whether a magnet has a net moment or is an antiferromagnet in 158 of 184, missed measured ordered moments by 0.3 μB on average, and gave an order to 10 of 11 that really have none. Its competing phases and elements may have used any of our builds. Put on one zero, their energies agreed within 0.13 meV per atom in nine of ten, but about one magnetic run in fifty ended in another state."}, "notes": ["The moments are spins alone, and a site's is that within a sphere whose radius is about 0.4 of its atom's shortest bond.", "A label such as O4 counts that element's sites, in the structure's order.", "In our tests on ten oxides and oxychlorides of divalent Cu, the gap in r²SCAN with a U missed measured ones by 0.4 eV on average, and was from 1.0 too narrow to 0.4 too wide.", "Where Cu is beyond divalent, the gap and the moments can be false: r²SCAN with a U gave both to LaCuO₃, whose films are paramagnetic metals (Wang et al., arXiv:2504.07369, 2025)."], "caution": "Some of these results are doubtful; see the notes after them.", "values": {"magnetic_order": "antiferromagnetic", "kind_of_order_is_decided_in_this_method": true, "net_moment_μB_per_formula_unit": 0.0, "site_moments_μB": {"Cu": [0.59, -0.59], "Co": [1.72, -1.72], "O4": [0.07, -0.07]}, "list_of_orders": [{"order": "the ground state's order (spins opposed in all of the Cu–Cu pairs at 3.70 Å, all at 3.89 Å, all at 3.94 Å, all of the Co–Co pairs at 3.94 Å and all of the Co–Cu pairs at 4.06 Å)", "energy_meV_per_magnetic_atom": -62}, {"order": "spins opposed in none of the Cu–Cu pairs at 3.70 Å, all at 3.89 Å, all at 3.94 Å, all of the Co–Co pairs at 3.94 Å and all of the Co–Cu pairs at 4.06 Å", "energy_meV_per_magnetic_atom": -61}, {"order": "spins opposed in all of the Cu–Cu pairs at 3.70 Å, all at 3.89 Å, all at 3.94 Å, all of the Co–Co pairs at 3.94 Å and none of the Co–Cu pairs at 4.06 Å", "energy_meV_per_magnetic_atom": -56}, {"order": "Co opposed to Cu (spins opposed in none of the Cu–Cu pairs at 3.70 Å, none at 3.89 Å, none at 3.94 Å, none of the Co–Co pairs at 3.94 Å and all of the Co–Cu pairs at 4.06 Å)", "energy_meV_per_magnetic_atom": -3.4}, {"order": "parallel spins", "energy_meV_per_magnetic_atom": 0}]}, "structure": {"cell": {"a": 3.917, "b": 3.916, "c": 11.815}, "sites": [["Ba", "2q", 0, 0, 0.3164], ["La", "1a", 0, 0, 0], ["Cu", "2t", 0.5, 0.5, 0.1515], ["Co", "1h", 0.5, 0.5, 0.5], ["O", "1d", 0.5, 0, 0.5], ["O", "2r", 0, 0.5, 0.1346], ["O", "2s", 0.5, 0, 0.1328], ["O", "2t", 0.5, 0.5, 0.3484]], "relaxed_in": "r²SCAN+U (U = 3 eV on Cu and 2.3 eV on Co)", "starting_structure": "a calculated one from the Materials Project"}, "ground_state": {"method": "r²SCAN+U", "program": "dft", "energy_above_hull_meV_per_atom": 18}, "notes_on_the_results": {"notes": ["By their coarse meshes of k-points, the list's energies can be several meV off.", "Spins are opposed in all of the Cu–Cu pairs at 3.58 Å and in all of the Co–Co pairs at 3.92 Å. The pairs that O bridges at over 140° are Co–O–Co at 3.92 Å (180°), all opposed; Cu–O–Cu at 3.92 Å (167 to 168°), all opposed; and Co–O–Cu at 4.12 Å (180°), all opposed.", "This is the lowest state found from 18 collinear starts. The list's distances and energies, per Cu or Co atom, are from rougher runs with fewer k-points, on the structure relaxed from parallel spins. With the two compared states relaxed and with the full k-points, this state lies 83 meV per Cu or Co atom below parallel spins. The list leaves out further states, from −55 up.", "The electrons with a U may settle in several states, and this is the lowest that a search found in this cell. The orbitals with a U have less symmetry than the starting structure, and the atoms were free to follow. A run that starts from free atoms' orbitals, with high parallel spins, ends instead in a metal. That lies 6 meV per atom above the lowest state that a search of the orbitals finds, with both on a starting guess that a learned potential had relaxed and DFT hadn't."]}}